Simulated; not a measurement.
{"formula": "Li2AgSbS4", "space_group": "I-4", "property": "lattice thermal conductivity", "of": {"temperature_K": 600}, "method": {"name": "the phonons' Boltzmann equation with three-phonon, four-phonon and isotope scattering, and wave-like tunnelling between branches, on forces from r²SCAN", "program": "The DFT code, phono3py 4.13 and FourPhonon 1.3, with our own scripts for the force constants", "known_error": "In our tests near 300 K, some in PBEsol, crystals that were too anharmonic for this method or had imaginary modes came out at 0.3 to 4 times the measured value."}, "notes": ["The crystal is taken as perfectly ordered, and any mixing of its elements on one kind of site, as in a solid solution, would usually lower the conductivity, and greatly if their masses differ widely.", "Wavevectors q are in the reciprocal axes of the conventional cell.", "The values leave out spin–orbit coupling.", "The remaining notes are on the crystal's structure and ground state.", "r²SCAN puts Cu's and Ag's filled d levels too high, so such a compound's gap is typically 0.6 to 1.1 eV too narrow, and can close."], "caution": "Some of these results are doubtful; see the notes after them.", "values": {"conductivity_W_per_m_K": null}, "structure": {"cell": {"a": 5.679, "c": 11.249}, "sites": [["Li", "2a", 0, 0, 0], ["Li", "2c", 0, 0.5, 0.25], ["Ag", "2b", 0, 0, 0.5], ["Sb", "2d", 0, 0.5, 0.75], ["S", "8g", 0.2308, 0.2515, 0.8709]], "relaxed_in": "r²SCAN", "starting_structure": "a calculated one from the Alexandria database"}, "ground_state": {"method": "r²SCAN", "program": "dft", "energy_above_hull_meV_per_atom": 10, "magnetic_order": "none"}, "notes_on_the_results": {"notes": ["The conductivity isn't settled, since in displacements as large as thermal motion's at 600 K the cubic forces are 31.4% of the harmonic ones, and we trust force constants of the lattice at rest only up to 30%. The fitted force constants give no imaginary phonon.", "Its phonons' widths are on average 11.6% of their frequencies, where we trust this perturbation theory only up to 8%. Without four-phonon scattering, whose calculated rates are unsure once they are so high, the mean width would be 4.9%. The solution itself came to 0.74 W/(m K), as a mean over directions. That and the figures below may be far off, and count as no values. In our tests, crystals that were too anharmonic mostly came out at 0.4 to 0.9 times their measured conductivities, but CuI at 4 times. The force constants were fitted to the forces in 178 randomly displaced supercells, with Born charges found by perturbation theory with r²SCAN.", "By direction, the solution came to 0.73 W/(m K) in the plane of a and b, and 0.75 along c.", "The heat capacity is 1.77 MJ/(m³ K). In displacements as large as classical thermal motion's, the cubic forces are 31% of the harmonic ones. The strongest bonds set that figure, which says little of a loosely held atom. Over all the modes, most of which carry little heat, the phonons' widths are on average 11.6% of their frequencies, and would be 4.9% without four-phonon scattering. Four-phonon collisions make 37% of the scattering of those that carry the heat.", "Half of the heat is carried by phonons below 22 cm⁻¹, and nine tenths below 78, in a spectrum that reaches 404 and whose widest gap runs from 246 to 300. Half is carried by free paths of over 24 nm, in modes that hold 0.23% of the heat capacity. Half is carried by phonons that are faster than 1.9 km/s, and half by those that live longer than 11 ps. These medians follow whichever modes still carry the heat, so more scattering can raise them.", "By frequency, in steps of 20 cm⁻¹ from zero, the shares of the heat are 46, 34, 3, 7, 1, 1, 2 and 1%, with 4% above 160. By branch, counted from the lowest at each wavevector, the first 6 carry 32, 32, 17, 3, 5 and 2%, and the other 18 together 8%.", "These are the 8 modes with the largest shares of the heat on this mesh of 1,210 wavevectors, each with its number of equivalent wavevectors, its frequency, speed and lifetime, and their joint share: branch 2 at q = (1/11, 0, 0), ×4, 12 cm⁻¹, 2.2 km/s, 73 ps, 9.0%; branch 3 at q = (1/11, 0, 0), ×4, 19 cm⁻¹, 3.4 km/s, 21 ps, 6.2%; branch 1 at q = (1/11, 0, 1/5), ×8, 12 cm⁻¹, 1.5 km/s, 42 ps, 4.5%; branch 1 at q = (1/11, 0, 0), ×4, 10 cm⁻¹, 1.9 km/s, 48 ps, 4.5%; branch 2 at q = (0, 0, 1/5), ×2, 14 cm⁻¹, 2.2 km/s, 56 ps, 4.0%; branch 1 at q = (0, 0, 1/5), ×2, 14 cm⁻¹, 2.2 km/s, 56 ps, 4.0%; branch 2 at q = (1/11, 0, 1/5), ×8, 20 cm⁻¹, 2.2 km/s, 16 ps, 3.8%; branch 2 at q = (1/11, 1/11, 1/5), ×8, 17 cm⁻¹, 1.8 km/s, 25 ps, 3.3%. The modes nearest Γ also stand for the longer waves that the mesh misses, so their shares, and those of the lowest frequencies, depend on the mesh. The four-phonon rates are sampled at random, so the lifetime and share of a mode that is scattered mostly that way can be far off.", "It would be 46% higher without four-phonon scattering, the same with one isotope of each element, and the same by relaxation times. Tunnelling between modes gives 28% of it, or 0.20 W/(m K), which is left out of the shares of the heat above. Our own correction for the longest sound waves, which phono3py's mesh samples poorly, gives 14% of the conductivity. In grains of 100 nm, whose walls scatter every phonon, it is 0.58 W/(m K), or 78% as much. That includes 0.21 W/(m K) of tunnelling, which was calculated again with the walls' scattering added to the modes' widths. Of the heat in those grains, tunnelling aside, half is carried below 28 cm⁻¹ and nine tenths below 118, and the lowest three branches carry 75%. With tunnelling, the conductivity within such a grain is 0.59 W/(m K) along a, 0.59 along b and 0.57 along c. Tunnelling isn't calculated again for the mean values without four-phonon scattering and with one isotope of each element, but is held at 0.20 W/(m K).", "By the fitted force constants, the lowest optical mode at Γ is 54 cm⁻¹, moving the atoms mostly perpendicular to c, with 55% of its kinetic energy on Ag, 23% on S and 19% on Sb; and the lowest mode of the waves that double the cell, at q = (1/2, 0, 1/2), is 38 cm⁻¹, with 60% of its kinetic energy on Ag, 20% on Sb and 19% on S. Under 40 cm⁻¹ the fit can be off by tens of cm⁻¹, and can hide a weak instability. A mode can be low because its atoms are heavy, so these shares needn't show which atom is held most loosely.", "At 600 K its phonons are strongly damped. Heat then also shifts their frequencies, which is left out, and can change the value by a third or more.", "A separate calculation of its harmonic spectrum, by frozen waves, found no imaginary mode at its own wavevectors."]}, "run_times": {"this_property": ["Drawing of randomly displaced supercells: 1 s on 4 vCPUs (AMD EPYC).", "r²SCAN single point, 66 runs: from 8 s (40 atoms, 9 k-points) to 20 s (40 atoms, 2×2×2 k-mesh) on 16 vCPUs (Intel Xeon), summing to 14 min.", "r²SCAN single point, 116 runs: from 13 s (24 atoms, 9 k-points) to 36 s (32 atoms, 12 k-points) on 4 vCPUs (Intel Xeon), summing to 46 min.", "r²SCAN DFPT permittivity and Born charges with their ground state (8 atoms, 75 k-points, further k-points of its own for the field's response): 13 s on 16 vCPUs (Intel Xeon).", "phono3py and FourPhonon, phonon Boltzmann transport with three-phonon scattering and randomly sampled four-phonon processes, after a fit of force constants to given forces (8 atoms, 1,210 three-phonon q-points): 2.2 min on 16 vCPUs (Intel Xeon).", "Together these used 7.5 vCPU-hours."]}}